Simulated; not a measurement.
{"formula": "CuSc5Se8", "space_group": "F-43m", "property": "dielectric response", "method": {"name": "r²SCAN perturbation theory, at 0 K", "program": "dft", "known_error": "In our tests against measurements, in r²SCAN, electronic permittivities over 5, in transition metals' compounds, were typically 16% too high (12 crystals), and static ones under 20 in those compounds were 13% off (10, mostly measured at room temperature)."}, "notes": ["In our tests on crystals that have gaps under 1.5 eV and no Pb or Bi, the electronic permittivity was up to 40% off.", "Our six compounds of Cu had electronic permittivities 15 to 38% too high.", "The indices and the reflectance, at normal incidence, hold well below the gap and above the vibrations, and the polarisability is by Clausius and Mossotti's relation.", "Tensors have x along a and y in the plane of a and b, and a Born tensor is that of the atom at its site's listed position, with a row for each direction of the field. An element's sites are numbered in the structure's order.", "The listed frequencies are harmonic, at Γ and transverse, with each degenerate set given once. Stability away from Γ wasn't calculated.", "The static permittivity is for a cell that keeps its shape, so it leaves out any part from a piezoelectric strain.", "The remaining notes are on the crystal's structure and ground state.", "r²SCAN puts Cu's and Ag's filled d levels too high, so such a compound's gap is typically 0.6 to 1.1 eV too narrow, and can close."], "caution": "Some of these results are doubtful; see the notes after them.", "structure": {"cell": {"a": 11.087}, "sites": [["Cu", "4a", 0, 0, 0], ["Sc", "4c", 0.25, 0.25, 0.25], ["Sc", "16e", 0.6307, 0.6307, 0.6307], ["Se", "16e", 0.3832, 0.3832, 0.3832], ["Se", "16e", 0.8719, 0.8719, 0.8719]], "relaxed_in": "r²SCAN", "starting_structure": "a calculated one from the Alexandria database"}, "values": {"static_permittivity": 15.2, "electronic_permittivity": 8.12, "ionic_permittivity": 7.1, "refractive_index": 2.85, "principal_refractive_indices": [2.85, 2.85, 2.85], "birefringence": 0.0, "reflectance_below_the_gap": 0.231, "electronic_polarisability_Å3_per_formula_unit": 57.2, "static_permittivity_tensor": [[15.2, 0, 0], [0, 15.2, 0], [0, 0, 15.2]], "electronic_permittivity_tensor": [[8.12, 0, 0], [0, 8.12, 0], [0, 0, 8.12]], "born_charges_e": [{"site": "Cu", "mean": 1.21}, {"site": "Sc1", "mean": 3.51}, {"site": "Sc2", "mean": 3.65, "tensor": [[3.65, 0.49, 0.49], [0.49, 3.65, 0.49], [0.49, 0.49, 3.65]]}, {"site": "Se1", "mean": -2.55, "tensor": [[-2.55, -0.42, -0.42], [-0.42, -2.55, -0.42], [-0.42, -0.42, -2.55]]}, {"site": "Se2", "mean": -2.27, "tensor": [[-2.27, 0.06, 0.06], [0.06, -2.27, 0.06], [0.06, 0.06, -2.27]]}], "infrared_active_frequencies_cm-1": [84, 100, 150, 172, 195, 265, 290], "permittivity_that_each_adds": [0.35, 0.15, 0.07, 0.0, 4.89, 1.64, 0.0], "other_optical_frequencies_cm-1": [71, 110, 118, 123, 187, 190, 197, 221, 302], "highest_polar_longitudinal_frequency_cm-1": 308}, "ground_state": {"method": "r²SCAN", "program": "dft", "energy_above_hull_meV_per_atom": 49, "magnetic_order": "none"}, "notes_on_the_results": {"notes": ["The k-mesh may be coarse for the vibrations. It wasn't refined further, since a small error in their forces would change the static permittivity by under 4%.", "The least direct gap is only 1.12 eV in r²SCAN, whose gaps are usually too narrow, so the electronic permittivity and the figures that grow with it may be too large. In our tests r²SCAN's ε∞ was 7% above measurement in GaAs, but 29% in Cu₂O, whose band edge has d states.", "Of the 7.10 that the ions add to the mean permittivity, 4.89 comes from the vibration at 195 cm⁻¹ (kinetic energy 78% Sc and 21% Se) and 1.64 from that at 265 cm⁻¹ (66% Sc and 34% Se). The lowest vibration that adds 0.1 or more is at 84 cm⁻¹ (53% Se, 29% Cu and 18% Sc), and adds 0.35. The polar vibrations' mean frequency, weighted by what each adds and taken over inverse squares, is 180 cm⁻¹.", "The lowest optical vibration's kinetic energy is 71% Se and 29% Sc, and the highest one's 90% Sc and 10% Se."]}, "run_times": {"this_property": ["r²SCAN DFPT Γ-point phonons, permittivity and Born charges with their ground state (14 atoms, 4×4×4 k-mesh, further k-points of its own for the field's response): 37 s on 16 vCPUs (AMD EPYC)."]}}